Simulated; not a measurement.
{"formula": "C2H12Cl4N4O2OsS2", "space_group": "P-4", "property": "orbital make-up of the electronic states", "method": {"name": "r²SCAN+rVV10, with Löwdin's projections of the states", "program": "our DFT code", "known_error": "In our tests on 61 crystals, our DFT code and VASP agreed within 0.05 eV on a centre and 1 point on a share nine times in ten, but another choice of orbitals often changes a share by 10 to 60% of itself, and typically moves a centre by 0.1 eV, or by 0.3 for an early metal's d and 0.7 for a metal's p."}, "notes": ["Our DFT code projects the states on free atoms' orbitals, made orthogonal by Löwdin's method, and our own script averages over energy, so counts and shares are approximate.", "A shell's centre is the mean energy of the middle 80% of its filled states, over all its element's atoms, and its marks are the means around their 10% and 90% points. Its count includes its share of the bonds, so a formally empty shell has one too.", "Energies are from the valence-band top, and states are counted down to −12 eV. A shell may have gaps between its marks, so its centre is a mean and needn't be a level. Weight in a distant band can pull a mark far out, and the centre too.", "The shares of the highest filled and the lowest empty state are means over any states that are degenerate with them. Those within 0.3 eV can differ, since a flatter band nearby can outweigh that state.", "The rest of the states lies in shells that aren't named, such as most elements' outer s, or in no orbital, as between the atoms. Most metals' empty p shells aren't projected on, so their neighbours' counts and shares take in part of that weight.", "These states are calculated without spin–orbit coupling, which would split Os 5d.", "The remaining notes are on the crystal's structure and ground state.", "Without a U, the gap in r²SCAN+rVV10 of a compound with moments on an open d shell can be several times too narrow.", "The magnetic orders were compared without spin–orbit coupling, which is strong on Os, and can change which is lowest.", "r²SCAN+rVV10 can choose the wrong magnetic order, or give one to a crystal that really has none."], "caution": "Some of these results are doubtful; see the notes after them.", "values": {"filled_shells": {"Os 5d": {"electrons_per_atom": 6.3, "centre_eV": -2.84, "lower_mark_eV": -5.3, "upper_mark_eV": -0.2}, "C 2p": {"electrons_per_atom": 1.9, "centre_eV": -6.51, "lower_mark_eV": -9.4, "upper_mark_eV": -4.0}, "O 2p": {"electrons_per_atom": 5.0, "centre_eV": -4.64, "lower_mark_eV": -8.1, "upper_mark_eV": -2.2}, "N 2p": {"electrons_per_atom": 4.0, "centre_eV": -6.28, "lower_mark_eV": -10.3, "upper_mark_eV": -1.5}, "H 1s": {"electrons_per_atom": 0.4, "centre_eV": -8.12, "lower_mark_eV": -10.5, "upper_mark_eV": -5.1}, "S 3p": {"electrons_per_atom": 4.1, "centre_eV": -2.95, "lower_mark_eV": -6.4, "upper_mark_eV": -0.6}, "Cl 3p": {"electrons_per_atom": 5.5, "centre_eV": -2.53, "lower_mark_eV": -4.5, "upper_mark_eV": -1.2}}, "shares_within_0.3_eV_of_the_valence_band_top_percent": {"Os 5d": 47, "S 3p": 25, "Cl 3p": 18, "N 2p": 4, "C 2p": 2, "H 1s": 1, "the rest": 4}, "shares_within_0.3_eV_of_the_conduction_band_bottom_percent": {"Os 5d": 61, "S 3p": 17, "Cl 3p": 14, "N 2p": 4, "C 2p": 1, "the rest": 3}, "shares_of_the_highest_filled_state_percent": {"Os 5d": 46, "S 3p": 27, "Cl 3p": 14, "N 2p": 7, "C 2p": 2, "the rest": 4}, "shares_of_the_lowest_empty_state_percent": {"Os 5d": 64, "Cl 3p": 15, "S 3p": 13, "N 2p": 3, "C 2p": 1, "H 1s": 1, "the rest": 3}}, "structure": {"cell": {"a": 8.356, "c": 9.19}, "sites": [["Os", "2g", 0, 0.5, 0.173], ["C", "4h", 0.0431, 0.3167, 0.8478], ["O", "4h", 0.2856, 0.4425, 0.5434], ["N", "4h", 0.0288, 0.7553, 0.7377], ["N", "4h", 0.178, 0.3945, 0.83], ["H", "4h", 0.0248, 0.2362, 0.6393], ["H", "4h", 0.1377, 0.8065, 0.7502], ["H", "4h", 0.1984, 0.4235, 0.4758], ["H", "4h", 0.2286, 0.4074, 0.7283], ["H", "4h", 0.2383, 0.4334, 0.9188], ["H", "4h", 0.3709, 0.6272, 0.4882], ["S", "4h", 0.0474, 0.7065, 0.0186], ["Cl", "4h", 0.0333, 0.698, 0.367], ["Cl", "4h", 0.2759, 0.4439, 0.1822]], "relaxed_in": "r²SCAN+rVV10", "starting_structure": "a calculated one from the Materials Cloud three-dimensional crystals database, as copied in the data set Massive Atomic Diversity"}, "ground_state": {"method": "r²SCAN+rVV10", "program": "our DFT code", "energy_above_hull_meV_per_atom": 126, "magnetic_order": "antiferromagnetic"}, "notes_on_the_results": {"notes": ["What a shell has below the lowest energy that is counted, as in the 2s bands of N, O and F, is left out, so its count can be short. That limit may run through a band here, so the marks and centres of N 2p and H 1s may depend on it."]}, "run_times": {"this_property": ["Our DFT code, r²SCAN+rVV10 single point with density of states (54 atoms, 3×3×3 k-mesh, 294-point k-mesh for the density of states, spin-polarised): 12 min on 16 vCPUs (Intel Xeon)."]}}